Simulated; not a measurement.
{"material": "amorphous SiO₂/largely crystalline HfO₂ with an oxide layer of Tm, at 3.6×10¹⁴ cations/cm²", "family": "thinner and thicker dipole layers between amorphous silica and largely crystalline hafnia", "design": {"dopant": "Tm", "codopant": null, "share": 50, "cations": 4}, "added_cations_1e14_per_cm2": {"Tm": 3.63}, "method": "Learned potentials made this structure. NEP89 quenched the two films, and PET-MAD relaxed them, and then, with every mass set to 25 u, melted the middle of the stack at 5000 K, held it at 3200 K for 4.5 ps, cooled it to 1400 K in 9 ps and then to 100 K, and relaxed it. r²SCAN in our DFT code at 500 eV (PAW, Γ point, dipole correction) then relaxed it for up to 12 steps, towards 0.12 eV/Å. Atoms tagged 0 stayed where the potentials put them, and those tagged 2 moved as one body. The undoped stacks' and crystalline oxides' values were calculated beforehand in our DFT code, with the same PAW files. A threshold shift is the vacuum step of a blank, which is the same stack with a layer of HfO₂, less this stack's. The learned potential is poor for open 4f shells, so it melted Lu in place of Tm, and only the DFT relaxation tells the two apart. There Tm is trivalent, with its 4f electrons held in the core, so their levels are left out of the gap. The blank's layer has as many cations as this one. What HSE06 adds to the blank is taken from a blank with eight. No cell was tested for whether bonds still join the silica to the hafnia.", "check_against_measurements": "At this dose the method failed its check. With La, Al and Y, mean shifts from the blank were 0.165 V off, where predicting no shift gives 0.166, though the three came out in the measured order. From the stack with no layer, which wasn't the check's zero, they were 0.05 V off. The measured values were interpolated or scaled from other doses, and the other elements and quantities are unchecked at this one. No measured shift was compared for Tm.", "limits": "There is no silicon channel, gate metal or fixed charge, and the layer was put at the interface by hand. The potentials have no explicit long-range electrostatics. PET-MAD's energies favour large dipoles more than r²SCAN's do, so it probably exaggerates differences between layers. The slab's free faces can set its gap. The melt's height is fixed by an assumed volume for each oxide, which the added thickness mostly repeats.", "note": "This is one small glass. Its step scatters from glass to glass by 0.6 to 1.2 V, depending on the layer, so only the mean of many is a prediction. A state's shares are as our DFT code divides it among the atoms, and another division would give other shares.", "caution": "Some of these results are doubtful; see the notes after them.", "zero_of_the_shifts": "The blank only adds HfO₂ to HfO₂, which should shift nothing, yet its vacuum step lies 0.21 ± 0.05 V from that of the stack with no layer, for an unknown cause. So the zero of these shifts is unsure by about that much, and those from the blank were mostly more negative than the measured ones. This layer's mean shift is negative from the blank and positive from the stack with no layer, so the calculation doesn't show which way it moves a threshold.", "threshold_shift_of_all_cells_V": {"mean": -0.012, "standard_error": 0.068, "cells": 128, "mean_from_the_stack_with_no_layer": 0.201}, "r2SCAN": {"vacuum_step_hafnia_less_silica_eV": -1.623, "slab_gap_eV": 3.882, "highest_filled_state_shares": {"O": 0.93, "Si": 0.01, "Hf": 0.04, "Tm": 0.03}, "lowest_empty_state_shares": {"O": 0.44, "Si": 0.0, "Hf": 0.56, "Tm": 0.0}, "threshold_shift_V": 0.212, "largest_force_left_eV_per_angstrom": 0.304, "dopants": {"Tm": {"effective_coordination_number": 5.49, "oxygen_bond_angstrom": 2.227, "share_of_its_oxygens_on_Si": 0.14, "share_of_its_oxygens_on_Hf": 0.86}}, "Si_O_Si_bridges": 44, "oxygens_on_one_Si": 8, "O_O_bonds": 0}, "structure_from_the_learned_potentials": {"cell_angstrom": [10.5, 10.5, 28.0], "elements": "O Si O Si O O Si Si O Si O Si O O O O Si O O O O Si Si O O O Si O O O O O Si O O O O Si O O O O Si O O Si Si Si O O O Si O O Si O O O O O O Si Si O O O O O Si Si Si Si O Hf O O Hf O O O Hf Hf O O O Hf O Hf O Hf O O Hf O O O O Hf O O O O O Hf Hf O O Hf Hf O O Hf Hf O Hf O O Hf O O O O O O O O Hf O Hf O Hf O O O O O O Hf O O O Hf Hf Hf Tm Tm O O O O Tm O Tm O", "tags": "0011100001111100010101111001100101010111011010111111001101100000000000111122222221121211112122221211111121212222222221211112222111221212111121111111111111", "positions_angstrom": [[10.264, 2.8, 5.536], [2.263, 7.018, 7.08], [6.024, 9.148, 12.338], [7.096, 10.351, 12.082], [4.197, 7.975, 10.694], [3.798, 2.827, 8.325], [10.419, 5.594, 7.575], [8.931, 3.667, 6.044], [3.517, 6.931, 6.077], [4.504, 9.242, 11.688], [5.584, 2.106, 9.853], [4.149, 2.87, 9.915], [9.346, 1.825, 12.547], [4.554, 10.472, 10.632], [2.628, 7.058, 8.66], [5.298, 7.05, 7.901], [6.586, 6.3, 8.493], [8.53, 9.902, 12.661], [7.691, 7.498, 8.558], [8.956, 6.645, 10.747], [1.378, 5.684, 6.897], [9.907, 0.291, 12.645], [6.196, 1.822, 14.173], [9.185, 2.4, 9.994], [0.344, 0.07, 11.292], [4.754, 1.205, 6.384], [3.985, 2.627, 6.72], [7.201, 0.122, 10.488], [0.606, 3.386, 11.543], [5.816, 10.239, 8.354], [1.142, 0.468, 6.166], [6.505, 1.247, 12.691], [9.658, 3.0, 8.606], [2.832, 3.977, 12.794], [2.437, 2.69, 6.172], [3.43, 9.495, 12.799], [10.167, 6.987, 8.352], [7.768, 5.672, 11.304], [4.418, 4.294, 10.671], [6.697, 3.341, 14.553], [7.506, 3.908, 5.258], [1.524, 8.371, 10.612], [5.808, 0.506, 9.775], [3.308, 9.922, 7.476], [4.585, 2.034, 14.378], [5.055, 7.336, 6.314], [0.519, 9.521, 10.053], [9.06, 7.526, 9.402], [6.69, 5.674, 10.029], [8.498, 4.238, 11.634], [9.51, 8.998, 9.819], [3.738, 5.091, 11.92], [1.452, 8.335, 6.572], [1.031, 9.946, 8.572], [2.754, 7.384, 10.249], [2.903, 2.26, 10.801], [5.306, 8.948, 6.09], [2.667, 6.09, 11.242], [5.868, 9.934, 17.226], [5.923, 6.235, 5.448], [10.247, 4.506, 8.758], [1.723, 9.815, 7.151], [6.281, 4.722, 6.019], [6.855, 5.044, 7.509], [4.933, 3.802, 6.091], [8.547, 2.899, 7.427], [9.44, 5.187, 6.354], [0.447, 2.175, 8.021], [0.943, 2.064, 6.451], [4.836, 10.209, 7.048], [1.984, 2.705, 12.082], [9.519, 3.01, 11.467], [6.893, 0.756, 15.175], [7.261, 9.363, 15.825], [0.634, 6.409, 22.678], [0.629, 8.85, 22.74], [9.383, 2.462, 22.317], [2.38, 6.458, 20.72], [4.129, 6.408, 22.677], [2.381, 1.21, 20.736], [2.38, 7.704, 22.309], [2.479, 3.762, 17.996], [1.827, 1.778, 13.363], [9.38, 9.183, 20.927], [2.419, 7.812, 15.076], [5.883, 2.462, 22.318], [2.442, 5.874, 17.327], [5.919, 8.699, 18.763], [4.734, 5.358, 15.923], [1.71, 7.018, 18.713], [5.877, 6.462, 20.719], [0.81, 4.847, 19.104], [0.633, 5.045, 21.202], [2.381, 3.928, 20.92], [7.632, 8.851, 22.742], [0.631, 3.607, 22.736], [4.296, 10.175, 19.148], [9.38, 7.706, 22.31], [10.376, 7.625, 18.264], [5.444, 7.922, 15.308], [2.478, 3.5, 15.928], [0.981, 2.261, 18.079], [7.974, 7.681, 15.023], [7.955, 3.219, 16.264], [4.131, 10.297, 21.218], [0.61, 10.223, 19.059], [9.384, 6.458, 20.723], [4.01, 3.887, 14.661], [7.632, 10.298, 21.22], [5.882, 3.933, 20.923], [7.632, 1.165, 22.695], [2.381, 2.46, 22.318], [0.631, 10.297, 21.219], [9.385, 3.928, 20.918], [7.634, 5.045, 21.199], [0.634, 1.163, 22.694], [4.129, 8.849, 22.738], [5.757, 5.053, 17.921], [4.132, 1.163, 22.693], [5.11, 7.061, 18.017], [4.093, 4.634, 19.013], [8.989, 9.972, 16.634], [5.983, 3.17, 17.304], [5.882, 9.187, 20.93], [7.634, 3.607, 22.733], [5.882, 1.214, 20.736], [5.88, 7.705, 22.309], [9.469, 2.533, 15.322], [3.742, 7.268, 16.318], [8.223, 2.088, 18.067], [4.131, 5.044, 21.201], [2.38, 9.183, 20.927], [7.474, 5.114, 19.048], [9.382, 1.209, 20.737], [7.519, 10.181, 19.207], [7.629, 6.41, 22.673], [2.73, 8.482, 17.864], [2.435, 0.299, 18.202], [3.588, 2.011, 18.182], [7.344, 5.347, 16.308], [4.13, 3.606, 22.734], [9.296, 9.417, 18.421], [9.783, 2.991, 18.818], [6.571, 6.382, 14.599], [5.799, 1.37, 18.419], [8.814, 6.178, 17.774], [9.49, 4.221, 17.331], [4.628, 5.435, 13.243], [0.183, 10.435, 14.003], [7.695, 8.01, 17.968], [2.144, 9.687, 14.337], [7.17, 6.153, 12.707], [0.888, 1.884, 15.292], [2.104, 0.307, 16.258]]}, "structure_after_r2SCAN": {"cell_angstrom": [10.5, 10.5, 28.0], "elements": "O Si O Si O O Si Si O Si O Si O O O O Si O O O O Si Si O O O Si O O O O O Si O O O O Si O O O O Si O O Si Si Si O O O Si O O Si O O O O O O Si Si O O O O O Si Si Si Si O Hf O O Hf O O O Hf Hf O O O Hf O Hf O Hf O O Hf O O O O Hf O O O O O Hf Hf O O Hf Hf O O Hf Hf O Hf O O Hf O O O O O O O O Hf O Hf O Hf O O O O O O Hf O O O Hf Hf Hf Tm Tm O O O O Tm O Tm O", "tags": "0011100001111100010101111001100101010111011010111111001101100000000000111122222221121211112122221211111121212222222221211112222111221212111121111111111111", "positions_angstrom": [[10.264, 2.8, 5.536], [2.263, 7.018, 7.08], [6.078, 8.847, 12.158], [7.054, 10.139, 12.033], [4.158, 7.757, 10.696], [3.798, 2.827, 8.325], [10.419, 5.594, 7.575], [8.931, 3.667, 6.044], [3.517, 6.931, 6.077], [4.534, 9.048, 11.608], [5.506, 2.033, 9.945], [4.09, 2.818, 9.907], [9.155, 1.726, 12.43], [4.549, 10.288, 10.57], [2.628, 7.058, 8.66], [5.298, 7.05, 7.901], [6.586, 6.3, 8.493], [8.485, 9.76, 12.648], [7.691, 7.498, 8.558], [8.942, 6.599, 10.722], [1.378, 5.684, 6.897], [9.799, 0.242, 12.608], [5.816, 1.615, 14.113], [9.123, 2.363, 9.945], [0.314, 0.038, 11.307], [4.754, 1.205, 6.384], [3.985, 2.627, 6.72], [7.191, 0.089, 10.49], [0.507, 3.316, 11.519], [5.816, 10.239, 8.354], [1.142, 0.468, 6.166], [6.284, 0.87, 12.768], [9.658, 3.0, 8.606], [2.781, 3.88, 12.712], [2.437, 2.69, 6.172], [3.532, 9.368, 12.749], [10.167, 6.987, 8.352], [7.738, 5.636, 11.253], [4.324, 4.268, 10.605], [6.132, 3.242, 14.224], [7.506, 3.908, 5.258], [1.507, 8.365, 10.615], [5.783, 0.451, 9.79], [3.308, 9.922, 7.476], [4.215, 1.706, 14.336], [5.055, 7.336, 6.314], [0.507, 9.512, 10.044], [9.057, 7.512, 9.398], [6.654, 5.648, 10.003], [8.431, 4.196, 11.601], [9.501, 8.98, 9.826], [3.61, 5.049, 11.833], [1.452, 8.335, 6.572], [1.031, 9.946, 8.572], [2.669, 7.309, 10.246], [2.828, 2.182, 10.754], [5.306, 8.948, 6.09], [2.47, 5.986, 11.18], [5.47, 9.844, 16.909], [5.923, 6.235, 5.448], [10.247, 4.506, 8.758], [1.723, 9.815, 7.151], [6.281, 4.722, 6.019], [6.855, 5.044, 7.509], [4.933, 3.802, 6.091], [8.547, 2.899, 7.427], [9.44, 5.187, 6.354], [0.447, 2.175, 8.021], [0.943, 2.064, 6.451], [4.836, 10.209, 7.048], [1.891, 2.63, 12.017], [9.418, 2.949, 11.426], [6.683, 0.956, 15.332], [6.988, 9.258, 15.689], [0.317, 6.468, 22.345], [0.312, 8.91, 22.407], [9.066, 2.522, 21.984], [2.062, 6.517, 20.386], [3.812, 6.467, 22.343], [2.063, 1.27, 20.402], [2.062, 7.763, 21.975], [2.18, 3.761, 17.733], [1.693, 1.709, 13.288], [9.063, 9.242, 20.593], [2.205, 7.98, 14.819], [5.565, 2.522, 21.984], [2.114, 5.895, 16.989], [5.575, 8.686, 18.498], [4.427, 5.404, 15.658], [1.333, 7.006, 18.362], [5.56, 6.521, 20.386], [0.485, 4.893, 18.778], [0.316, 5.104, 20.868], [2.063, 3.988, 20.587], [7.314, 8.91, 22.408], [0.314, 3.666, 22.403], [4.012, 10.185, 18.842], [9.063, 7.766, 21.977], [10.028, 7.632, 17.832], [5.219, 7.951, 15.021], [2.295, 3.465, 15.712], [0.56, 2.38, 17.682], [7.764, 7.481, 15.095], [7.584, 3.113, 15.898], [3.814, 10.356, 20.884], [0.297, 10.241, 18.75], [9.066, 6.518, 20.39], [3.921, 3.724, 14.56], [7.315, 10.358, 20.887], [5.565, 3.992, 20.589], [7.315, 1.224, 22.361], [2.064, 2.519, 21.985], [0.314, 10.356, 20.885], [9.067, 3.988, 20.585], [7.317, 5.104, 20.866], [0.317, 1.222, 22.361], [3.812, 8.908, 22.405], [5.465, 5.042, 17.64], [3.815, 1.222, 22.36], [4.852, 7.05, 17.705], [3.774, 4.696, 18.718], [8.717, 9.985, 16.378], [5.49, 3.172, 16.915], [5.565, 9.246, 20.597], [7.317, 3.667, 22.399], [5.564, 1.274, 20.402], [5.563, 7.764, 21.975], [9.129, 2.524, 14.977], [3.438, 7.295, 16.052], [7.824, 2.237, 17.784], [3.813, 5.104, 20.868], [2.063, 9.242, 20.594], [7.236, 5.173, 18.635], [9.064, 1.268, 20.404], [7.185, 10.228, 18.868], [7.312, 6.469, 22.339], [2.441, 8.46, 17.629], [2.16, 0.274, 17.988], [3.242, 2.022, 17.987], [6.923, 5.17, 15.902], [3.813, 3.665, 22.401], [9.008, 9.418, 18.158], [9.401, 3.243, 18.428], [6.194, 6.327, 14.354], [5.518, 1.349, 18.036], [8.442, 6.337, 16.938], [9.154, 4.31, 16.853], [4.509, 5.449, 13.113], [0.039, 10.492, 13.999], [7.349, 8.094, 17.629], [2.133, 9.934, 14.113], [7.109, 6.13, 12.627], [0.577, 1.921, 15.222], [1.874, 0.357, 16.088]]}, "notes_on_the_results": {"known_limit": "Where our DFT code holds a lanthanide's 4f shell in the core, it uses pslibrary's PAW files with an added f projector. That projector was set by agreement with VASP, so a repeat in VASP isn't wholly independent. "}, "run_times": ["melt and quench of 2 cells with the learned potential PET-MAD, 64 runs (154 atoms): 1,906 to 5,126 s each on 4 vCPUs (AMD EPYC, Intel Xeon).", "r²SCAN relaxation in our DFT code, 128 runs (154 atoms): 114 to 823 s each on 16 vCPUs (AMD EPYC, Intel Xeon).", "HSE06 single point in our DFT code, 4 runs (154 atoms): 477 to 564 s each on 16 vCPUs (AMD EPYC)."]}